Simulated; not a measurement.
{"formula": "Mn2P3", "space_group": "C2/m", "property": "electric field gradients and quadrupole couplings", "method": {"name": "r²SCAN", "program": "dft", "known_error": "In our tests on 74 crystals, none a known magnet or with a U, 83 quadrupole couplings lay typically 10% from the measured ones, but small ones can be far off, and in four salts with nearly degenerate d orbitals Fe's Mössbauer splittings were mostly 1.6 to 3 times too large."}, "notes": ["The gradients are for atoms at rest. Vzz is the tensor's principal value of largest size. A coupling is the size of eQVzz/h, for the isotope's tabulated quadrupole moment Q (Stone, IAEA, INDC(NDS)-0833, 2021). A site's number counts its element's sites in the structure's order.", "The gradients are those of the magnetic state, whose order, uneven filling of the orbitals or slight distortion can give a site a gradient or an asymmetry that the structure's symmetry forbids. Where it makes a site's atoms differ, the largest is given. An NQR line leaves out the hyperfine field of that order, which would split it.", "The remaining notes are on the crystal's structure and ground state.", "r²SCAN can give a metal moments that are too large, or that the real one lacks, and can choose the wrong order."], "caution": "Some of these results are doubtful; see the notes after them.", "structure": {"cell": {"a": 11.453, "b": 3.336, "c": 8.407, "beta": 122.47}, "sites": [["Mn", "4i", 0.1399, 0, 0.3583], ["Mn", "4i", 0.2462, 0, 0.1331], ["P", "4i", 0.0992, 0, 0.8197], ["P", "4i", 0.3813, 0, 0.4642], ["P", "4i", 0.396, 0, 0.8681]], "relaxed_in": "r²SCAN", "starting_structure": "a calculated one from the Alexandria database"}, "values": {"sites": {"Mn1": {"Vzz_1e21_V_per_m2": -3.41, "asymmetry": 0.05, "Vzz_axis": "at 45° to its shortest bond (to P)", "isotope": "55Mn", "quadrupole_coupling_size_MHz": 27.2, "highest_NQR_line_MHz": 8.17}, "Mn2": {"Vzz_1e21_V_per_m2": -4.78, "asymmetry": 0.16, "Vzz_axis": "at 28° to its shortest bond (to P)", "isotope": "55Mn", "quadrupole_coupling_size_MHz": 38.1, "highest_NQR_line_MHz": 11.4}, "P1": {"Vzz_1e21_V_per_m2": 3.83, "asymmetry": 1.0}, "P2": {"Vzz_1e21_V_per_m2": 2.04, "asymmetry": 0.09}, "P3": {"Vzz_1e21_V_per_m2": 3.82, "asymmetry": 0.47}}}, "ground_state": {"method": "r²SCAN", "program": "dft", "energy_above_hull_meV_per_atom": 66, "magnetic_order": "antiferromagnetic"}, "notes_on_the_results": {"notes": ["By Löwdin's projections, Mn1's d orbitals hold 5.84 electrons, and dxy + dx²−y² − (dxz + dyz)/2 − dz² is −0.15, with z along the axis of Vzz; Mn2's d orbitals hold 5.92 electrons, and dxy + dx²−y² − (dxz + dyz)/2 − dz² is −0.15, with z along the axis of Vzz. These counts move charge from anions to cations, so they compare only between sites with like neighbours, and to about 0.03 electron. A positive imbalance makes Vzz more positive, but uneven p orbitals, which aren't counted, often outweigh it.", "At P1, P2 and P3, a coarser mesh of k-points may change the gradient by up to a quarter, or by 0.04 × 10²¹ V/m² where it is small.", "Where the asymmetry is near 1, Vzz's sign and axis say little."]}, "run_times": {"this_property": ["r²SCAN single point with electric field gradients, 2 runs (10 atoms, spin-polarised): 2.3 min (1,440 k-points) and 4.3 min (3,267 k-points) on 16 vCPUs (AMD EPYC).", "r²SCAN single point (10 atoms, 735 k-points, spin-polarised): 74 s on 16 vCPUs (AMD EPYC).", "Together these used 2.1 vCPU-hours."]}}